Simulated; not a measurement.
{"formula": "VSb3(PO4)6", "space_group": "R3", "property": "Mössbauer parameters", "of": {"nucleus": "121Sb"}, "method": {"name": "r²SCAN", "program": "dft", "known_error": "In our tests its isomer shifts missed 16 measured ones by 0.5 mm/s on average, and its quadrupole couplings missed 83 measured ones of various elements, three of them Sb's, by 10% in the median."}, "notes": ["The parameters are for atoms at rest. Velocities are for the γ ray of 37.13 keV. They are calculated without the U, on the structure and in the magnetic order that r²SCAN+U gave. The coupling is eQVzz, for the ground level's tabulated quadrupole moment Q of −543 mb (Stone, IAEA, INDC(NDS)-0833, 2021). A site's number counts its element's sites in the structure's order.", "The hyperfine field rests on the calculated magnetic order, leaves out its orbital and dipolar parts, and isn't given as a value. At Sb in Pd₂MnSb it was 15% too large (Phys. Rev. C 13, OSTI 7362589).", "The isomer shift is against InSb, from the density at the nucleus by a straight line that is fitted to the measured shifts of 16 sites. In our tests that line put InSb itself at +0.47 mm/s, and not at zero. How well it ranks similar crystals hasn't been tested.", "Spin–orbit coupling is left out, which can move the gradients at and beside Sb. In our tests it moved some heavy elements' by next to nothing, and Bi's in Bi₂Se₃ by over half.", "The gradients are those of the magnetic state, whose order, uneven filling of the orbitals or slight distortion can give a site a gradient or an asymmetry that the structure's symmetry forbids.", "The remaining notes are on the crystal's structure and ground state.", "In our tests on oxides, the gap in r²SCAN with a U missed measured ones by 0.5 eV on average, and was about as often too wide as too narrow.", "r²SCAN+U can choose the wrong magnetic order, or give one to a crystal that really has none."], "caution": "The crystal's structure or ground state is in some doubt; see the notes after the results.", "values": {"sites": {"Sb1": {"isomer_shift_mm_per_s": 9.96, "quadrupole_coupling_mm_per_s": 0.49, "Vzz_1e21_V_per_m2": -1.12, "asymmetry": 0, "Vzz_axis": "along c", "contact_hyperfine_field_T": null}, "Sb2": {"isomer_shift_mm_per_s": 10.32, "quadrupole_coupling_mm_per_s": 0.1, "Vzz_1e21_V_per_m2": -0.22, "asymmetry": 0, "Vzz_axis": "along c", "contact_hyperfine_field_T": null}, "Sb3": {"isomer_shift_mm_per_s": 9.81, "quadrupole_coupling_mm_per_s": -0.03, "Vzz_1e21_V_per_m2": 0.063, "asymmetry": 0, "Vzz_axis": "along c", "contact_hyperfine_field_T": null}}, "mean_isomer_shift_mm_per_s": 10.03}, "structure": {"cell": {"a": 8.324, "c": 22.268}, "sites": [["V", "3a", 0, 0, 0.0041], ["Sb", "3a", 0, 0, 0.2146], ["Sb", "3a", 0, 0, 0.5002], ["Sb", "3a", 0, 0, 0.7094], ["P", "9b", 0.0026, 0.2859, 0.106], ["P", "9b", -0.0022, 0.713, 0.6087], ["O", "9b", 0.0808, 0.219, 0.7601], ["O", "9b", -0.0071, 0.8013, 0.5483], ["O", "9b", 0.081, 0.22, 0.058], ["O", "9b", -0.0236, 0.806, 0.2692], ["O", "9b", 0.1444, 0.4598, 0.8338], ["O", "9b", 0.1899, 0.7536, 0.6224], ["O", "9b", 0.1996, 0.7539, 0.3251], ["O", "9b", 0.1299, 0.497, 0.1152]], "relaxed_in": "r²SCAN+U (U = 1 eV on V)", "starting_structure": "a calculated one from the Materials Project"}, "ground_state": {"method": "r²SCAN+U", "program": "dft", "energy_above_hull_meV_per_atom": 0, "magnetic_order": "ferromagnetic", "kind_of_order_is_decided_in_this_method": false}, "notes_on_the_results": {"notes": ["At Sb1 the calculation gives a contact hyperfine field of +6.7 T, counted as positive along the crystal's net spin moment.", "At Sb2 the calculation gives a contact hyperfine field of +2.4 T, counted as positive along the crystal's net spin moment.", "At Sb3 the calculation gives a contact hyperfine field of +1.2 T, counted as positive along the crystal's net spin moment.", "By Löwdin's projections, Sb1's valence shell holds 0.90 s and 1.65 p electrons, of which the p orbital along the axis of Vzz holds 0.55 electrons, and the two across it 0.55 each on average; Sb2's valence shell holds 0.89 s and 1.65 p electrons, of which the p orbital along the axis of Vzz holds 0.55 electrons, and the two across it 0.55 each on average; Sb3's valence shell holds 0.91 s and 1.65 p electrons, of which the p orbital along the axis of Vzz holds 0.55 electrons, and the two across it 0.55 each on average. These counts move charge from anions to cations, so they compare only between sites with like neighbours, and to about 0.03 electron. In our tests an imbalance of under 0.2 electron followed the gradient poorly. In a few test crystals an s electron was worth about −19 mm/s of shift, and a p electron +1.", "The remaining notes are on the crystal's structure and ground state.", "The crystal's relaxation moved far from the starting structure.", "The magnetic order is undecided, since the lowest states are too close to rank with confidence. The spins lie 8.3 Å or more apart and hardly couple, so they would be paramagnetic at all but the lowest temperatures.", "The electrons with a U may settle in several states, and this is the lowest that a search found in this cell."]}, "run_times": {"this_property": ["r²SCAN single point, 3 runs (34 atoms, spin-polarised): from 19 s (25 k-points) to 55 s (98 k-points) on 16 vCPUs (AMD EPYC), summing to 2.0 min.", "r²SCAN single point with electric field gradients (34 atoms, 98 k-points, spin-polarised): 43 s on 16 vCPUs (AMD EPYC).", "Together these used 43 vCPU-minutes."]}}